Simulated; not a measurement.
{"formula": "TaVRu2Sb2", "space_group": "Pm", "property": "orbital make-up of the electronic states", "method": {"name": "r²SCAN, with Löwdin's projections of the states", "program": "our DFT code", "known_error": "In our tests on 61 crystals, our DFT code and VASP agreed within 0.05 eV on a centre and 1 point on a share nine times in ten, but another choice of orbitals often changes a share by 10 to 60% of itself, and typically moves a centre by 0.1 eV, or by 0.3 for an early metal's d and 0.7 for a metal's p."}, "notes": ["Our DFT code projects the states on free atoms' orbitals, made orthogonal by Löwdin's method, and our own script averages over energy, so counts and shares are approximate.", "A shell's centre is the mean energy of the middle 80% of its filled states, over all its element's atoms, and its marks are the means around their 10% and 90% points. Its count includes its share of the bonds, so a formally empty shell has one too.", "Energies are from the valence-band top, and states are counted down to −12 eV, or −17 for Ta 5d, V 3d, Sb 5s and Sb 5p. A shell may have gaps between its marks, so its centre is a mean and needn't be a level. Weight in a distant band can pull a mark far out, and the centre too.", "The shares of the highest filled and the lowest empty state are means over any states that are degenerate with them. Those within 0.3 eV can differ, since a flatter band nearby can outweigh that state.", "The rest of the states lies in shells that aren't named, such as most elements' outer s, or in no orbital, as between the atoms. Most metals' empty p shells aren't projected on, so their neighbours' counts and shares take in part of that weight.", "These states are calculated without spin–orbit coupling, which would split Sb 5p and Ta 5d."], "caution": "The crystal's structure or ground state is in some doubt; see the notes after the results.", "values": {"filled_shells": {"Ta 5d": {"electrons_per_atom": 3.9, "centre_eV": -2.28, "lower_mark_eV": -5.6, "upper_mark_eV": -0.6}, "V 3d": {"electrons_per_atom": 3.8, "centre_eV": -1.45, "lower_mark_eV": -3.9, "upper_mark_eV": -0.5}, "Ru 4d": {"electrons_per_atom": 7.5, "centre_eV": -2.53, "lower_mark_eV": -4.6, "upper_mark_eV": -0.9}, "Sb 5s": {"electrons_per_atom": 1.5, "centre_eV": -10.17, "lower_mark_eV": -10.8, "upper_mark_eV": -6.5}, "Sb 5p": {"electrons_per_atom": 3.5, "centre_eV": -3.7, "lower_mark_eV": -5.5, "upper_mark_eV": -0.8}}, "shares_within_0.3_eV_of_the_valence_band_top_percent": {"Ru 4d": 44, "V 3d": 20, "Sb 5p": 15, "Ta 5d": 14, "the rest": 7}, "shares_within_0.3_eV_of_the_conduction_band_bottom_percent": {"V 3d": 73, "Ta 5d": 18, "Ru 4d": 3, "Sb 5p": 3, "the rest": 3}, "shares_of_the_highest_filled_state_percent": {"Ru 4d": 48, "V 3d": 19, "Sb 5p": 14, "Ta 5d": 12, "the rest": 8}, "shares_of_the_lowest_empty_state_percent": {"V 3d": 80, "Ta 5d": 18, "the rest": 2}}, "structure": {"cell": {"a": 8.6, "b": 4.308, "c": 12.899, "beta": 109.45}, "sites": [["Ta", "1a", 0, 0, 0], ["Ta", "1a", 0.2471, 0, 0.4984], ["Ta", "1a", 0.498, 0, -0.0001], ["Ta", "1b", 0.6239, 0.5, 0.7484], ["V", "1a", 0.7481, 0, 0.4966], ["V", "1b", 0.1213, 0.5, 0.7464], ["V", "1b", 0.3746, 0.5, 0.2498], ["V", "1b", 0.8729, 0.5, 0.2499], ["Ru", "1a", 0.1836, 0, 0.8715], ["Ru", "1a", 0.4387, 0, 0.3736], ["Ru", "1a", 0.6873, 0, 0.8746], ["Ru", "1a", 0.9317, 0, 0.3722], ["Ru", "1b", 0.0644, 0.5, 0.1278], ["Ru", "1b", 0.3071, 0.5, 0.624], ["Ru", "1b", 0.5608, 0.5, 0.1269], ["Ru", "1b", 0.8123, 0.5, 0.6209], ["Sb", "1a", 0.125, 0, 0.251], ["Sb", "1a", 0.3716, 0, 0.7489], ["Sb", "1a", 0.6229, 0, 0.2496], ["Sb", "1a", 0.8736, 0, 0.745], ["Sb", "1b", 0.2477, 0.5, 0.9983], ["Sb", "1b", 0.4996, 0.5, 0.4976], ["Sb", "1b", 0.7507, 0.5, 0.0026], ["Sb", "1b", 0.9947, 0.5, 0.4957]], "relaxed_in": "r²SCAN", "starting_structure": "a calculated one from the Open Quantum Materials Database"}, "ground_state": {"method": "r²SCAN", "program": "our DFT code", "energy_above_hull_meV_per_atom": 14, "magnetic_order": "none"}, "notes_on_the_results": {"notes": ["The remaining notes are on the crystal's structure and ground state.", "In r²SCAN, a gap as narrow as this crystal's is often half the real one, or less."]}, "run_times": {"this_property": ["Our DFT code, r²SCAN single point with density of states (24 atoms, 84 k-points, 455-point k-mesh for the density of states): 3.7 min on 16 vCPUs (AMD EPYC)."]}}